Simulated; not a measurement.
{"formula": "HgPdBr6", "space_group": "C2/m", "property": "spin–orbit splittings at the band edges", "method": {"name": "r²SCAN with spin–orbit coupling", "program": "dft", "known_error": "In our tests on 11 semiconductors with no atom heavier than tellurium, r²SCAN's split-off energies were typically 5% under the measured ones (in Carrier and Wei, arXiv:cond-mat/0403409), while its gaps are usually too narrow, and its spin splittings have had only one test against measurement (Sakano et al., arXiv:1205.3005)."}, "notes": ["The bands, and so the gap, were made self-consistent with spin–orbit coupling, with no atom moved.", "The crystal has an inversion, which with time reversal keeps every level twofold, so no band's spins are split.", "Coordinates of k are in the reciprocal axes of the conventional cell."], "caution": "The crystal's structure or ground state is in some doubt; see the notes after the results.", "values": {"r²SCAN_gap_without_the_coupling_eV": 0.52, "r²SCAN_gap_with_the_coupling_eV": 0.49, "valence_top_at": "near k = (0.52, 0.03, −0.53)", "conduction_bottom_at": "near k = (0.29, 0, −0.27)", "valence_spin_splitting_meV": 0, "valence_spin_splitting_coefficient_α_eV_Å": 0, "conduction_spin_splitting_meV": 0, "conduction_spin_splitting_coefficient_α_eV_Å": 0}, "structure": {"cell": {"a": 6.727, "b": 10.723, "c": 6.593, "beta": 109.99}, "sites": [["Hg", "2a", 0, 0, 0], ["Pd", "2d", 0, 0.5, 0.5], ["Br", "4i", 0.2689, 0, 0.7255], ["Br", "8j", 0.2226, 0.3345, 0.7347]], "relaxed_in": "r²SCAN+rVV10", "starting_structure": "a calculated one from the Alexandria database"}, "ground_state": {"method": "r²SCAN+rVV10", "program": "dft", "energy_above_hull_meV_per_atom": 55, "magnetic_order": "none"}, "notes_on_the_results": {"notes": ["Without the coupling, neither edge is a threefold level that lies clear of the other bands, so no split-off energy is given.", "The remaining notes are on the crystal's structure and ground state.", "In our tests on compounds of Rh, Ir, Pd, Pt or Au with oxygen or a halogen, so narrow a gap in r²SCAN+rVV10 was typically 45 to 65% narrower than HSE06's, which may itself be too wide."]}, "run_times": {"this_property": ["r²SCAN single point, 2 runs (8 atoms): 9 s (45 k-points) and 21 s (180 k-points) on 4 vCPUs (Intel Xeon).", "r²SCAN single point with band energies (8 atoms, 96 k-points, bands at 151 k-points): 13 s on 16 vCPUs (Intel Xeon).", "r²SCAN single point with band energies, 2 runs (8 atoms, 96 k-points): 12 s (bands at 12 k-points) and 25 s (bands at 88 k-points) on 4 vCPUs (Intel Xeon).", "r²SCAN+SOC single point with band energies (8 atoms, 64 k-points, with a search for the band edges over many further k-points): 25 s on 16 vCPUs (Intel Xeon).", "Together these used 15 vCPU-minutes."]}}